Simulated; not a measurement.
{"formula": "C10H10Cl4N6Zn", "space_group": "Cmc2_1", "property": "electric field gradients and quadrupole couplings", "method": {"name": "r²SCAN+rVV10", "program": "dft", "known_error": "In our tests on 74 crystals, 83 quadrupole couplings of various elements lay typically 10% from the measured ones, and within 25% four times in five, though small ones can be far off."}, "notes": ["The gradients are for atoms at rest. Vzz is the tensor's principal value of largest size. A coupling is the size of eQVzz/h, for the isotope's tabulated quadrupole moment Q (Stone, IAEA, INDC(NDS)-0833, 2021). A site's number counts its element's sites in the structure's order.", "Our tests had no ²H, and no ¹⁴N in a molecule. Where water or a CH₃, NH₃ or NH₄ group turns, a measured coupling is an average, and can be far smaller.", "The remaining notes are on the crystal's structure and ground state.", "In a crystal of molecules, the gap in r²SCAN+rVV10 was typically 35 to 45% narrower than by G₀W₀ in our tests."], "caution": "Some of these results are doubtful; see the notes after them.", "values": {"sites": {"Zn": {"Vzz_1e21_V_per_m2": 3.15, "asymmetry": 0.48, "isotope": "67Zn", "quadrupole_coupling_size_MHz": 9.29, "highest_NQR_line_MHz": 2.67}, "C1": {"Vzz_1e21_V_per_m2": 3.59, "asymmetry": 0.89}, "C2": {"Vzz_1e21_V_per_m2": 1.85, "asymmetry": 0.35}, "C3": {"Vzz_1e21_V_per_m2": -2.86, "asymmetry": 0.33}, "C4": {"Vzz_1e21_V_per_m2": -2.89, "asymmetry": 0.54}, "C5": {"Vzz_1e21_V_per_m2": -3.04, "asymmetry": 0.23}, "C6": {"Vzz_1e21_V_per_m2": -2.51, "asymmetry": 0.1}, "N1": {"Vzz_1e21_V_per_m2": -8.98, "asymmetry": 0.12, "isotope": "14N", "quadrupole_coupling_size_MHz": 4.44, "highest_NQR_line_MHz": 3.46}, "N2": {"Vzz_1e21_V_per_m2": -4.77, "asymmetry": 0.13, "isotope": "14N", "quadrupole_coupling_size_MHz": 2.36, "highest_NQR_line_MHz": 1.84}, "N3": {"Vzz_1e21_V_per_m2": -2.92, "asymmetry": 0.77, "isotope": "14N", "quadrupole_coupling_size_MHz": 1.44, "highest_NQR_line_MHz": 1.36}, "H1": {"Vzz_1e21_V_per_m2": 2.67, "asymmetry": 0.07, "isotope": "2H", "quadrupole_coupling_size_MHz": 0.185, "highest_NQR_line_MHz": 0.142}, "H2": {"Vzz_1e21_V_per_m2": 2.79, "asymmetry": 0.11, "isotope": "2H", "quadrupole_coupling_size_MHz": 0.193, "highest_NQR_line_MHz": 0.15}, "H3": {"Vzz_1e21_V_per_m2": 3.11, "asymmetry": 0.12, "isotope": "2H", "quadrupole_coupling_size_MHz": 0.215, "highest_NQR_line_MHz": 0.168}, "H4": {"Vzz_1e21_V_per_m2": 2.85, "asymmetry": 0.12, "isotope": "2H", "quadrupole_coupling_size_MHz": 0.197, "highest_NQR_line_MHz": 0.154}, "H5": {"Vzz_1e21_V_per_m2": 2.8, "asymmetry": 0.08, "isotope": "2H", "quadrupole_coupling_size_MHz": 0.193, "highest_NQR_line_MHz": 0.149}, "H6": {"Vzz_1e21_V_per_m2": 2.71, "asymmetry": 0.08, "isotope": "2H", "quadrupole_coupling_size_MHz": 0.187, "highest_NQR_line_MHz": 0.144}, "Cl1": {"Vzz_1e21_V_per_m2": 9.93, "asymmetry": 0.18, "Vzz_axis": "towards a neighbouring Zn", "isotope": "35Cl", "quadrupole_coupling_size_MHz": 19.6, "highest_NQR_line_MHz": 9.86}, "Cl2": {"Vzz_1e21_V_per_m2": 6.38, "asymmetry": 0.3, "Vzz_axis": "along c (towards a neighbouring Zn)", "isotope": "35Cl", "quadrupole_coupling_size_MHz": 12.6, "highest_NQR_line_MHz": 6.4}, "Cl3": {"Vzz_1e21_V_per_m2": 10.8, "asymmetry": 0.09, "Vzz_axis": "towards a neighbouring Zn", "isotope": "35Cl", "quadrupole_coupling_size_MHz": 21.4, "highest_NQR_line_MHz": 10.7}}}, "structure": {"cell": {"a": 13.953, "b": 11.367, "c": 9.959}, "sites": [["Zn", "4a", 0, 0.2319, 0.0016], ["C", "4a", 0, 0.2574, 0.4416], ["C", "4a", 0, 0.4733, 0.3342], ["C", "8b", 0.0833, 0.4119, 0.3623], ["C", "8b", 0.19, 0.4362, 0.7594], ["C", "8b", 0.2148, 0.0679, 0.2332], ["C", "8b", 0.2433, 0.0984, 0.8419], ["N", "8b", 0.0851, 0.3054, 0.4162], ["N", "8b", 0.1734, 0.4597, 0.3279], ["N", "8b", 0.1758, 0.0334, 0.7856], ["H", "4a", 0, 0.1701, 0.4856], ["H", "4a", 0, 0.4394, 0.7915], ["H", "8b", 0.1061, 0.0599, 0.7764], ["H", "8b", 0.1342, 0.3738, 0.7371], ["H", "8b", 0.1723, 0.1334, 0.1826], ["H", "8b", 0.2339, 0.1826, 0.8903], ["Cl", "4a", 0, 0.0447, 0.076], ["Cl", "4a", 0, 0.2158, 0.7687], ["Cl", "8b", 0.1372, 0.3235, 0.0533]], "relaxed_in": "r²SCAN+rVV10", "starting_structure": "a measured one from the Crystallography Open Database"}, "ground_state": {"method": "r²SCAN+rVV10", "program": "dft", "energy_above_hull_meV_per_atom": 205, "magnetic_order": "none"}, "notes_on_the_results": {"notes": ["By Löwdin's projections, Cl1's p orbital along the axis of Vzz holds 1.81 electrons, and the two across it 1.96 each on average; Cl2's p orbital along the axis of Vzz holds 1.85 electrons, and the two across it 1.92 each on average; Cl3's p orbital along the axis of Vzz holds 1.82 electrons, and the two across it 1.95 each on average. These counts move charge from anions to cations, so they compare only between sites with like neighbours, and to about 0.03 electron. In our tests an imbalance of under 0.2 electron followed the gradient poorly.", "Where the asymmetry is near 1, Vzz's sign and axis say little."]}, "run_times": {"this_property": ["r²SCAN+rVV10 single point with electric field gradients (62 atoms, 60 k-points): 47 s on 16 vCPUs (Intel Xeon).", "r²SCAN+rVV10 single point (62 atoms, 60 k-points): 80 s on 16 vCPUs (Intel Xeon).", "Together these used 34 vCPU-minutes."]}}